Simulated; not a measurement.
{"property": "XPS core-level shifts at a defect", "host": "bixbyite Y₂O₃", "formula": "Y2O3", "space_group": "Ia-3", "defect": "a vacancy of O next to a vacancy of Y", "symbol": "v_O–v_Y(-3)", "charge": -3, "series": ["Core-level shifts of the host's atoms around native defects in bixbyite Y₂O₃"], "method": "Every value is calculated by DFT, and not measured, in the plane-wave PAW program VASP 6.6.1. The cell has 160 sites, on a lattice from r²SCAN in our DFT code, with one mean-value k-point, a cutoff of 410 eV and the PAW files O and Y_sv. The start is the lowest state of this charge in an earlier search of many sites, shapes and spins, in r²SCAN and HSE06. Its relaxation is in the meta-GGA r²SCAN, as a closed shell. That state's bonds, charges and core levels are used to choose at most three atoms, within 5.5 Å of the defect. On that structure, r²SCAN, the screened hybrid HSE06 and the GGA PBEsol give each one's binding energy as the difference of two total energies (ΔSCF), without and with a whole core hole. Its electron leaves the cell, the valence electrons relax, and the atoms and the other core electrons are held. The hole has no spin, and there is no spin–orbit coupling. Such an energy holds a constant of the PAW file, so only its shift is given, from a reference in the same supercell. Our own code aligns each cell with the perfect one by its far atoms' core levels, and takes out the potential of a charged defect's images, as Kumagai and Oba's point charges (Phys. Rev. B 89, 195205) in the crystal's calculated static permittivity. Bader charges are from critic2, with the smooth valence density summed in the whole density's basins, so they can differ from all-electron ones. The warm-ups start from neutral atoms' density, which in a charged cell draws a harmless warning from VASP's mixer (BRMIX).", "definitions": "A positive shift is to a higher binding energy. It's that between two peaks of one sample, with one Fermi level, in the limit of few defects. A defect that moves the Fermi level also moves all the peaks together, which isn't counted. A charged defect's own potential is counted, with no screening by free carriers or by a nearby defect of the other sign. The initial-state part is from the Kohn–Sham core level in the ground state, and the screening part is the rest, which is negative where the electrons screen the hole better than at the reference. The final state is the one that an SCF with a closed shell reached, and there are no satellites, widths or intensities. Few atoms lie beside a dilute defect, so a shift doesn't show that its peak could be seen. A small v is a vacancy.", "lab_check": "This method missed its lab check, whose mark was a mean miss of 25%. On 36 shifts of a host's atom with one or two known bonds changed, r²SCAN's mean miss was 0.63 eV, or 56% of the measured shifts' mean size (59% in HSE06 and 52% in PBEsol). Of the 34 that were measured at 0.3 eV or more, it gave 33 the right sign and 1 almost no shift, but it gave the smaller shift of Si–H in silicon the wrong sign. All are lines of O, C, Si, Ge or As, so no metal's line was checked, and none was measured at a lone defect in a bulk crystal. They are of the same bond at a surface, at an interface or in a film, where its strain, screening and charge differ. Our shift was too large in 13 of the 14 where our defect was charged (mostly O–H), and too small in 15 of the 22 where it was neutral. On 6 shifts between two forms of a guest, mostly in heavily doped or implanted samples, r²SCAN's mean miss was 2.55 eV (89%), with every sign right. Most of that miss is from two shifts in SiO₂ between forms of opposite charge, which it made about 2.5 times too large.", "known_error": "In our tests in r²SCAN, a cell about twice as large moved 35 shifts at 16 charged defects by a mean 0.02 eV (1.5% of their mean size) and at most 0.08, and 12 shifts at 6 neutral ones by a mean 0.04 eV (6%) and at most 0.15, at a deep defect in silicon. A cutoff of 600 eV with harder PAW files for the light elements moved 20 shifts by a mean 0.01 eV (0.7%). Like atoms' core levels in the perfect cells differ by up to 0.04 eV, and mostly by under 0.01, so a shift of under 0.1 eV means little. Searching 61 defects again, with three times the random moves, found a lower state at 7 of their 183 stable charges (4%).", "notes": ["Any electrons in the empty site are counted in its neighbours' Bader charges, and can be shared out unevenly among like atoms, so only their sum is reliable."], "lines": [{"line": "O 1s", "atom": "O8", "which": "the O whose bonds the defect changes most, or one of several such, which is on or near a site of its own, 2.6 Å from the nearest part of the defect", "neighbours_in_r²SCAN": "3 Y at 2.13 to 2.24 Å", "Bader_charge_in_r²SCAN_e": -1.43, "against": "the line of O in the perfect crystal", "shift_eV": {"r²SCAN": -1.53, "HSE06": -1.59, "PBEsol": -1.47}, "agreement_between_methods": "The three methods agree on the sign. They span 0.12 eV, or 8% of their mean size.", "parts_in_r²SCAN_eV": {"initial_state": -1.48, "screening": -0.05}, "alignment_and_images_included_in_r²SCAN_eV": -0.78, "reference_sites_in_r²SCAN": [{"neighbours": "4 Y at 2.25 to 2.33 Å", "Bader_charge_e": -1.47}]}, {"line": "Y 3d", "atom": "Y2", "which": "the Y whose bonds the defect changes most, or one of several such, which is on or near a site of its own, 2.3 Å from the nearest part of the defect", "neighbours_in_r²SCAN": "5 O at 2.21 to 2.42 Å", "Bader_charge_in_r²SCAN_e": 1.62, "against": "the line of Y on the same kind of site in the perfect crystal", "shift_eV": {"r²SCAN": -1.56, "HSE06": -1.65, "PBEsol": -1.4}, "shift_from_the_mean_line_of_all_its_sites_eV": {"r²SCAN": -1.59, "HSE06": -1.68, "PBEsol": -1.43}, "agreement_between_methods": "The three methods agree on the sign. They span 0.25 eV, or 16% of their mean size.", "parts_in_r²SCAN_eV": {"initial_state": -0.92, "screening": -0.64}, "alignment_and_images_included_in_r²SCAN_eV": -0.78, "reference_sites_in_r²SCAN": [{"share": 0.25, "neighbours": "6 O at 2.28 Å", "Bader_charge_e": 2.21, "shift_from_the_mean_eV": 0.08}, {"is_this_atom's": true, "share": 0.75, "neighbours": "6 O at 2.25 to 2.33 Å", "Bader_charge_e": 2.2, "shift_from_the_mean_eV": -0.03}]}], "structure_in_r²SCAN": {"shape": "A 6-fold site of Y is empty. A 4-fold site of O is empty. The two empty sites are 2.28 Å apart. The empty site of Y is of kind 1 of 2, which has 6 O at 2.28 Å in the perfect crystal.", "largest_force_eV_per_Å": 0.03, "nearest_and_most_shifted_atoms": {"columns": "atom, x, y and z (Å from the defect's middle), Bader charge (e), and initial-state shift (eV; O 1s and Y 3d) from its own site in the perfect crystal, or for one of the defect's own atoms from its reference", "rows": ["Y1 1.954 2.308 0.508 +1.71 -0.57", "Y2 1.612 -0.764 -2.126 +1.62 -0.92", "Y3 -0.754 1.941 -1.811 +2.04 -0.87", "O4 -2.454 -2.218 1.787 -1.42 -1.45", "O5 -2.266 0.580 -1.200 -1.43 -1.37", "O6 0.534 -2.381 -1.031 -1.43 -1.42", "O7 -2.020 1.043 2.061 -1.43 -1.45", "O8 0.795 -1.966 2.254 -1.43 -1.48", "O9 0.650 3.580 -0.936 -1.49 -0.63", "O10 0.266 0.773 -3.420 -1.49 -0.72", "O11 3.078 0.740 1.627 -1.50 -0.68", "Y12 1.859 -2.967 0.554 +2.19 -1.00", "Y13 -3.025 -0.650 3.126 +2.19 -1.00", "O14 0.340 3.128 1.906 -1.48 -0.66", "Y15 -3.354 1.600 0.486 +2.19 -0.98", "Y16 -0.779 -3.296 2.810 +2.19 -1.03"]}, "primitive_cell_Å": ["5.3045 5.3045 5.3045", "5.3045 -5.3045 -5.3045", "-5.3045 5.3045 -5.3045"], "supercell_matrix": [[-1, 1, 0], [0, -1, 1], [1, 2, 1]], "nearest_image_Å": 15}, "run_times": ["r²SCAN relaxation in VASP, with core levels and a triplet's single point (158 atoms): 2,030 s on 16 vCPUs (AMD EPYC).", "r²SCAN relaxation of the perfect cell in VASP, with core levels and Bader charges (160 atoms): 566 s on 16 vCPUs (AMD EPYC).", "r²SCAN single point in VASP, and its Bader charges in critic2, 2 runs (158 to 160 atoms): 617 to 779 s each on 16 vCPUs (AMD EPYC, Intel Xeon).", "r²SCAN single points without a core hole and with each, in VASP, from a semilocal warm-up, 3 runs (158 to 160 atoms): 897 to 3,636 s each on 16 vCPUs (AMD EPYC).", "HSE06 single point without a core hole, in VASP, from a semilocal warm-up, 2 runs (158 to 160 atoms): 3,844 to 8,713 s each on 16 vCPUs (AMD EPYC).", "HSE06 single point with a core hole, in VASP, from a semilocal warm-up, 5 runs (158 to 160 atoms): 3,004 to 4,084 s each on 16 vCPUs (AMD EPYC, Intel Xeon).", "PBEsol single points without a core hole and with each, in VASP, from a semilocal warm-up, 3 runs (158 to 160 atoms): 494 to 1,552 s each on 16 vCPUs (AMD EPYC).", "PBEsol single point without a core hole, in VASP, from a semilocal warm-up (160 atoms): 256 s on 16 vCPUs (AMD EPYC)."]}